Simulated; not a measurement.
{"formula": "Sr3Pd8Pt", "space_group": "R-3m", "property": "plasma frequency and Fermi velocity", "method": {"name": "r²SCAN", "program": "The DFT code and BoltzTraP2 26.3.1", "known_error": "In our tests on 28 metals, its plasma frequencies missed the measured ones by 13% in the median and were mostly too high, most of all in the magnets Fe and FeSn, at 1.7 and 2.6 times the measured."}, "notes": ["BoltzTraP2 interpolated the bands from 1794 irreducible k-points. The sums over the Fermi surface are at 300 K, without spin–orbit coupling. The plasma frequency is Drude's, unscreened. All electrons are taken to have one mean free path λ, which isn't calculated. Correlations that make electrons heavier are left out."], "structure": {"cell": {"a": 5.466, "c": 26.858}, "sites": [["Sr", "3a", 0, 0, 0], ["Sr", "6c", 0, 0, 0.1402], ["Pd", "6c", 0, 0, 0.3322], ["Pd", "18h", 0.1663, 0.8337, 0.2499], ["Pt", "3b", 0, 0, 0.5]], "relaxed_in": "r²SCAN", "starting_structure": "a calculated one from the Open Quantum Materials Database"}, "values": {"plasma_frequency_eV": 2.7, "rms_fermi_velocity_1e5_m_per_s": 2.64, "resistivity_times_mean_free_path_1e-16_ohm_m2": 20.9, "lowest_plasma_frequency_eV": 2.04, "highest_plasma_frequency_eV": 2.97, "resistivity_times_mean_free_path_along_best_axis_1e-16_ohm_m2": 16.7, "resistivity_times_mean_free_path_along_worst_axis_1e-16_ohm_m2": 42.6}, "ground_state": {"method": "r²SCAN", "program": "dft", "energy_above_hull_meV_per_atom": 0, "magnetic_order": "none"}, "notes_on_the_results": {"notes": ["The plasma frequency is 2.97 eV in the ab plane and 2.04 along c, with a root mean square of 2.70. On their own k-mesh, these sums have 0.77 states per eV and atom at the Fermi level.", "The resistivity times λ is 16.7 × 10⁻¹⁶ Ω m² in the ab plane and 42.6 along c, with a harmonic mean of 20.9."]}, "run_times": {"this_property": ["r²SCAN single point with band energies (12 atoms, 196 k-points, bands at 48 k-points): 22 s on 4 vCPUs (AMD EPYC).", "r²SCAN single point with band energies, 10 runs (12 atoms, 196 k-points): from 12 s (bands at 98 k-points) to 36 s (bands at 663 k-points) on 16 vCPUs (AMD EPYC), summing to 4.5 min.", "BoltzTraP2, band interpolation and Boltzmann transport, 5 runs (12 atoms, 7 bands): from 4 s (48 irreducible k-points) to 24 s (1,794 irreducible k-points) on 4 vCPUs (AMD EPYC), summing to 43 s.", "Together these used 77 vCPU-minutes."]}}